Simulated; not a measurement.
{"formula": "Mo2Se3S", "space_group": "P3m1", "property": "point defect", "of": {"defect": "S vacancy"}, "method": {"name": "HSE06 supercell at one k-point, with the atoms held where r²SCAN+rVV10 left them after a search in PBEsol, and corrected for its size", "program": "VASP 6.6.1, with our DFT code for the band gap and the permittivities, and pydefect 0.10.1 for the correction", "known_error": "Seven anion vacancies' levels were 0.5 eV from measured ones on average."}, "notes": ["Charges from +2 to −2 were calculated, in a supercell of 54 atoms whose images lie 9.8 Å apart. There, at one mean-value k-point, away from Γ, VASP relaxed nine defect structures with PBEsol, and then, with r²SCAN+rVV10, the best at each charge that the defect held. A relaxation stops, often at its first step in the second functional, once it is predicted to gain under 4 meV more in the first or 8 meV in the second, and that gain is counted. One that runs out of steps may have up to 50 meV left. The size correction (after Kumagai and Oba) uses a static permittivity of 6.6 to 16.1 by axis."], "caution": "The crystal's structure or ground state is in some doubt; see the notes after the results.", "structure": {"cell": {"a": 3.271, "c": 12.923}, "sites": [["Mo", "1a", 0, 0, 0], ["Mo", "1b", "1/3", "2/3", 0.4902], ["Se", "1a", 0, 0, 0.361], ["Se", "1a", 0, 0, 0.6193], ["Se", "1b", "1/3", "2/3", 0.8699], ["S", "1b", "1/3", "2/3", 0.117]], "relaxed_in": "r²SCAN+rVV10", "starting_structure": "a calculated one from the Open Quantum Materials Database"}, "values": {"host_band_gap_eV": 1.22, "stable_charges": [0, -1], "transition_levels": [{"charges": "0/-1", "above_valence_band_eV": 0.78, "below_conduction_band_eV": 0.44}]}, "ground_state": {"method": "r²SCAN+rVV10", "program": "our DFT code", "energy_above_hull_meV_per_atom": 7, "magnetic_order": "none"}, "notes_on_the_results": {"notes": ["VASP then ran HSE06 on three of the defect's structures and on the perfect cell, with the atoms held. Those are the states that were stable in r²SCAN or might become so, and the hybrid hasn't tested any other charge. The valence-band top is the perfect cell's highest level, moved by r²SCAN's step from its k-point to the true top, and the gap of 1.2 eV is HSE06's by our DFT code.", "As the Fermi level rises through the gap, the defect's charge goes from 0 to −1. (0/−1) lies 0.78 eV above the valence-band top and 0.44 eV below the conduction-band bottom. No positive state was found to be stable in the gap.", "Counting from the valence-band top, the study from r²SCAN+rVV10's energies, in the same gap, has (0/−1) at 0.87 eV.", "At a charge of 0, its 3 nearest Mo (at first 2.42 Å away) move by under 0.05 Å on average. At a charge of −1, with one unpaired electron and 86% of the atoms' spin on three Mo, its 3 nearest Mo (at first 2.42 Å away) move by under 0.05 Å on average.", "The remaining notes are on the crystal's structure and ground state.", "At its size, the gap in r²SCAN+rVV10 is typically 20 to 40% too narrow, by our tests, and can be under half the real one."]}, "run_times": {"this_property": ["Our DFT code, r²SCAN single point, 2 runs (6 atoms): 4 s (98 k-points) and 7 s (432 k-points) on 4 vCPUs (AMD EPYC).", "Our DFT code, r²SCAN single point with band energies, 3 runs (6 atoms, 225 k-points): from 5 s (bands at 12 k-points) to 13 s (bands at 123 k-points) on 4 vCPUs (AMD EPYC), summing to 27 s.", "Our DFT code, HSE06 single point with band energies (6 atoms, 144 k-points, bands at 2 k-points): 42 s on 16 vCPUs (AMD EPYC).", "Our DFT code, HSE06 single point (6 atoms, 144 k-points): 31 s on 16 vCPUs (AMD EPYC).", "Our DFT code, r²SCAN DFPT Γ-point phonons, permittivity and Born charges with their ground state (6 atoms, 225 k-points, 225-point k-mesh for the density and further k-points of its own for the field's response): 28 s on 16 vCPUs (AMD EPYC).", "pydefect, finite-size charge corrections, 11 runs: 1 to 2 s each on 4 vCPUs (AMD EPYC), summing to 20 s.", "Its runs, timed or not, include those on the perfect crystal, and the semilocal search for the defect's structures."]}}